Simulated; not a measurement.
{"formula": "Ba4Bi2O", "space_group": "P2_1/m", "property": "Seebeck coefficient against doping and temperature", "of": {"carriers": "electrons"}, "method": {"name": "Boltzmann equation at a constant relaxation time, on r²SCAN's bands with spin–orbit coupling and without rVV10", "program": "The DFT code and BoltzTraP2 26.3.1", "known_error": "In our tests on 18 doped crystals with gaps under 1 eV in r²SCAN, it missed 76 measured coefficients by 24 μV/K in the median, and nine in ten by under 100. Our checks add no k-points between the lines that a note describes, so a value can occasionally be off by several times what they show, above all where many bands cross near an edge, as in a supercell."}, "notes": ["Each mass is that of one parabolic band with as many electrons and the same conductivity or Seebeck coefficient. Those are of the electrons alone, and count the undoped crystal's own among them.", "The values without an axis are for grains of all orientations side by side. In so low a symmetry the axes are the conductivity's principal ones, which are found anew at each doping and temperature.", "While one sign of carrier conducts, the coefficient depends on how the relaxation time changes with energy, and not on its length. The second set of values has scattering in proportion to the density of states, which in doped crystals missed measurements by more, nearly always falling short, and sometimes had the wrong sign.", "The highest power factor is sought among the dopings of 10¹⁷ to 10²¹ per cm³ that give the coefficient the carriers' own sign, and leave the Fermi level within 0.5 eV of the gap.", "Doping only moves the Fermi level in the static crystal's bands, which is crude at 10²¹ per cm³. Phonon drag and polarons are left out, and whether the crystal can be so doped or so heated isn't calculated.", "The remaining notes are on the crystal's structure and ground state.", "The ground state's two gaps alone don't show whether spin–orbit coupling has inverted the bands.", "Without spin–orbit coupling, the gap in r²SCAN+rVV10 of a compound of Pb, Bi or Po can be far wider than the real one, as it is in PbTe and Bi₂Te₃.", "With spin–orbit coupling a gap in r²SCAN+rVV10 is usually too narrow, unless the bands are inverted, so it needn't be nearer the real one than the gap without."], "caution": "Some of these results are doubtful; see the notes after them.", "structure": {"cell": {"a": 7.297, "b": 7.651, "c": 10.478, "beta": 111.38}, "sites": [["Ba", "2e", 0.0863, 0.25, 0.3512], ["Ba", "2e", 0.1312, 0.25, 0.9513], ["Ba", "4f", 0.4808, 0.5025, 0.731], ["Bi", "2e", 0.7009, 0.25, 0.0391], ["Bi", "2e", 0.8061, 0.25, 0.5858], ["O", "2e", 0.2983, 0.25, 0.2117]], "relaxed_in": "r²SCAN+rVV10", "starting_structure": "a calculated one from the Alexandria database"}, "values": {"net_doping_per_cm3": [1e+18, 1e+19, 1e+20, 1e+21], "seebeck_coefficient_microvolt_per_K": {"300 K": [-355, -192, -92, -18], "600 K": [-507, -323, -162, -44], "900 K": [-213, -376, -217, -72]}, "seebeck_coefficient_with_scattering_by_density_of_states_microvolt_per_K": {"300 K": [-251, -77, -12, 19], "600 K": [-379, -191, -46, 27], "900 K": [-249, -263, -99, 18]}, "seebeck_coefficient_by_axis_microvolt_per_K": {"best conducting": {"300 K": [-350, -186, -93, -10], "600 K": [-507, -321, -165, -30], "900 K": [-294, -380, -214, -54]}, "second": {"300 K": [-348, -184, -92, -20], "600 K": [-504, -317, -161, -46], "900 K": [-50, -383, -216, -73]}, "third": {"300 K": [-384, -226, -92, -36], "600 K": [-511, -336, -160, -73], "900 K": [-321, -358, -222, -104]}}, "conductivity_over_relaxation_time_1e18_per_ohm_m_s": {"300 K": [0.096, 0.84, 5.5, 21], "600 K": [0.058, 0.55, 4.4, 19], "900 K": [0.12, 0.39, 3.2, 16]}, "conductivity_over_relaxation_time_by_axis_1e18_per_ohm_m_s": {"best conducting": {"300 K": [0.13, 1.2, 7.1, 31], "600 K": [0.078, 0.74, 5.8, 26], "900 K": [0.14, 0.51, 4.3, 21]}, "second": {"300 K": [0.11, 0.91, 5.8, 20], "600 K": [0.06, 0.57, 4.5, 19], "900 K": [0.13, 0.39, 3.3, 17]}, "third": {"300 K": [0.048, 0.45, 3.6, 12], "600 K": [0.036, 0.35, 2.8, 12], "900 K": [0.085, 0.26, 2.1, 11]}}, "undoped_seebeck_coefficient_microvolt_per_K": {"300 K": -279, "600 K": -135, "900 K": -95}, "undoped_seebeck_coefficient_with_scattering_by_density_of_states_microvolt_per_K": {"300 K": -772, "600 K": -328, "900 K": -189}, "undoped_seebeck_coefficient_by_axis_microvolt_per_K": {"best conducting": {"300 K": -479, "600 K": -280, "900 K": 120}, "second": {"300 K": 493, "600 K": 220, "900 K": -197}, "third": {"300 K": -978, "600 K": -479, "900 K": -306}}, "undoped_conductivity_over_relaxation_time_1e18_per_ohm_m_s": {"300 K": 6.2e-06, "600 K": 0.0079, "900 K": 0.11}, "undoped_conductivity_over_relaxation_time_by_axis_1e18_per_ohm_m_s": {"best conducting": {"300 K": 7.7e-06, "600 K": 0.0091, "900 K": 0.13}, "second": {"300 K": 6.2e-06, "600 K": 0.009, "900 K": 0.12}, "third": {"300 K": 4.6e-06, "600 K": 0.0054, "900 K": 0.071}}, "undoped_carriers_of_each_sign_per_cm3": {"300 K": 40000000000000.0, "600 K": 8.2e+16, "900 K": 1.7e+18}, "fermi_level_above_the_conduction_band_bottom_eV": {"300 K": [-0.03, 0.04, 0.14, 0.34], "600 K": [-0.16, -0.04, 0.1, 0.32], "900 K": [-0.27, -0.15, 0.04, 0.29]}, "conductivity_mass_in_electron_masses": {"300 K": [0.29, 0.34, 0.51, 1.3], "600 K": [0.49, 0.51, 0.65, 1.5], "900 K": [0.75, 0.77, 0.88, 1.7]}, "seebeck_mass_in_electron_masses": {"300 K": [0.34, 0.42, 0.71, 0.6], "600 K": [0.59, 0.61, 0.74, 0.74], "900 K": [0.74, 0.75, 0.8, 0.83]}, "highest_power_factor_over_relaxation_time_1e10_W_per_m_K2_s": {"300 K": 4.7, "600 K": 12, "900 K": 16}, "doping_at_that_power_factor_per_cm3": {"300 K": 8e+19, "600 K": 1e+20, "900 K": 2e+20}, "seebeck_coefficient_at_that_power_factor_microvolt_per_K": {"300 K": -101, "600 K": -149, "900 K": -168}, "gap_of_these_bands_eV": 0.62}, "ground_state": {"method": "r²SCAN+rVV10", "program": "dft", "energy_above_hull_meV_per_atom": 51, "magnetic_order": "none"}, "notes_on_the_results": {"notes": ["The undoped crystal's own electrons and holes change the coefficient by 10 μV/K or more up to 10¹⁹ per cm³ at 900 K, and the second set's often at heavier doping and lower temperature too. Those values hang on the gap, and on giving electrons and holes the same relaxation time. r²SCAN usually makes a gap too narrow. HSE06 gives these bands a gap of 0.61 eV.", "The bands have a gap of 0.62 eV, against a gap of 1.02 eV without spin–orbit coupling.", "Within 0.3 eV of their bottom, the conduction bands have minima at Γ (one valley) and at the zone-boundary point k = (0.5, 0, 0) (one valley, 0.08 eV higher). Here k is in the reciprocal axes of the conventional cell. Valleys with a barrier of under 15 meV between them count as one. Where two bands cross, the interpolation can make the crossing look like a valley.", "The sums count the calculated bands' states within 1.2 eV of the band edges, with BoltzTraP2's limit on the Fermi function's argument (fd._FD_XMAX) set to 60. For the second set, our script finds the mean squared velocity at each energy in bins of 0.005 meV, on up to eight randomly shifted k-meshes.", "BoltzTraP2 interpolated the bands from 628 k-points that symmetry leaves distinct, and misses further points near the edges by about 1 meV. The crystal's lattice planes lie up to 9.8 Å apart, so each k-point near a band edge was put on a line of 12 across the zone, at right angles to those planes. As a check, the sums were repeated with lines of half as many, and with a Fourier series that is smoother from one line to the next, each time with other random shifts. That changes the given tables of Seebeck coefficients and conductivities by 1% or less, with a coefficient's size taken as at least 86 μV/K and at most 500.", "The undoped values hang on the gap, and the coefficient above all on the assumption that electrons and holes have the same relaxation time. At 300 and 600 K they hold only for a perfect crystal, since a real one's defects can outnumber so few carriers.", "The remaining notes are on the crystal's structure and ground state.", "The crystal lies 51 meV per atom above another structure of this formula, one from the Materials Project in space group I4mm."]}, "run_times": {"this_property": ["r²SCAN single point (14 atoms, 24 k-points): 16 s on 4 vCPUs (AMD EPYC).", "r²SCAN single point (14 atoms, 72 k-points): 11 s on 16 vCPUs (AMD EPYC).", "r²SCAN single point with band energies (14 atoms, 24 k-points, bands at 55 k-points): 12 s on 16 vCPUs (AMD EPYC).", "r²SCAN single point with band energies (14 atoms, 24 k-points, bands at 5 k-points): 13 s on 4 vCPUs (AMD EPYC).", "r²SCAN+SOC single point with band energies, 4 runs (14 atoms, 24 k-points): from 11 s (bands at 5 k-points) to 87 s (bands at 82 k-points) on 16 vCPUs, summing to 3.7 min.", "r²SCAN+SOC single point with band energies, 2 runs (14 atoms, 24 k-points, bands at 229 k-points): 7.0 to 7.5 min each on 16 vCPUs (Intel Xeon).", "BoltzTraP2, band interpolation and Boltzmann transport, 3 runs (14 atoms, 16 bands): from 16 s to 41 s (both of those: 628 irreducible k-points) on 4 vCPUs (AMD EPYC), summing to 93 s.", "BoltzTraP2, band interpolation and search for valleys (14 atoms, 16 bands, 176 irreducible k-points): 4 s on 4 vCPUs (AMD EPYC).", "Together these used 5.1 vCPU-hours."]}}